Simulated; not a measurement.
{"subject": "A step of wet etching: the Si–Si bond of SiH(OSiH₃)₂–SiH₃, attacked in water by H₂O₂ with F⁻, as an oxidant, with 3 further water molecules", "context": "The cluster is a free molecule that stands for one site of silicon's native oxide, with no lattice to hold it. The etchant is met in buffered HF with H₂O₂. Clusters and etchants are crossed systematically, so this needn't be a workable etch, and one step's rate isn't a film's etch rate.", "cluster_smiles": "[SiH3]O[SiH:1](O[SiH3])[SiH3:2]", "etchant_smiles": "[OH:3][OH:4].[F-]", "numbered_atoms": "1 is the centre, 2 leaves it, and 3 or an atom like it attacks, and parts from 4. Protons on N, O, S and halogens are free to move, so the names are of the starting forms.", "total_charge": -1, "method": {"search": "A learned potential (OrbMol-v2), with a correction for the solvent that we fitted to DFT, searched at random for the complexes, intermediates and saddles, with protons passing directly or by way of the other molecules. It kept only paths on which the named etchant breaks the named bond, though a water may bind the centre too, and which leave the cluster's other bonds whole. So an attack by another of the molecules, on another bond or on a capping group may be faster. Most of that search ran on a quicker network that we taught to copy the potential, which then refined the lowest. All structures are closed shells, so no path by way of radicals, or of the solid's own electrons and holes, was searched.", "structures_and_vibrations": "B3LYP-D4 in PySCF, in a C-PCM continuum of water with SMD's radii (but at least 2 Å for metals), then converged the lowest candidates, followed each saddle downhill to both its ends by relaxations in short steps, and gave the vibrations, by differences of its forces. Its basis is def2-SVP on H to F, and def2-TZVP on heavier atoms without the main groups' f functions, with diffuse functions on N, chalcogens and halogens. Every structure, vibration and energy here is from DFT or beyond. ", "energies": "Final energies are single points by PySCF, in the def2-TZVPD basis with density fitting, in SMD's continuum of water at 25 °C, with SMD18's radii for Br and I and at least 2 Å for each metal. Elements past Kr have def2's scalar-relativistic core potentials, and there is no other relativity, no spin–orbit coupling and no counterpoise correction. The second continuum is C-PCM, with 1.2 times the van der Waals radii (1.32 Å for H, and at least 2.4 Å for metals) and no surface tensions. The values in a vacuum are on the same structures. There most ions with two or more negative charges don't bind their last electrons, which only the basis holds in. CCSD(T) is a composite estimate of its basis limit in a vacuum, with ωB97M-V's solvation energy added: Hartree–Fock in quadruple zeta, MP2's correlation extrapolated from triple and quadruple zeta (both by PySCF), and Psi4's DLPNO-CCSD(T) less its local MP2 in triple zeta, with its normal cut-offs, but for a tight one on pairs and looser ones on triples. The bases are jun-cc-pV(n+d)Z for H, B to F and Al to Cl, cc-pwCVnZ for the d block, and aug-cc-pwCVnZ less its highest diffuse shell for the heavier p block, with core potentials from Cu on. The d block's outer cores and the heavier p block's d shells are correlated, and other cores are frozen. On 14 small reactions of ours, the local approximation was 0.014 eV (0.6% of their mean size) from canonical CCSD(T) on average, and at most 0.04 eV (3%), and bound every complex a little too weakly.", "charges_and_bond_orders": "Charges, Wiberg's bond orders (both in intrinsic atomic orbitals) and frontier levels are ωB97M-V's in SMD. Atoms are numbered by their lines in that point's own structure, and angles are in degrees.", "free_energies": "A free energy adds to each method's energy the zero-point and thermal terms of a rigid rotor and harmonic oscillator, with Grimme's free-rotor entropy for soft modes, at 1 mol/L. Each state is the lowest arrangement that was found for it, with no symmetry number or entropy of conformers, so values are for one bond. Changes of conformer and of hydrogen bonds, the moves of protons away from an intermediate's centre or within the reactants' and products' complexes, and a metal's uptake of water are all taken to be fast.", "barriers_and_rates": "The barrier is the largest rise in free energy along the path, from the separate reactants, their complex, or any intermediate that is reached before that rise's top. B3LYP-D4, with estimated thermal terms, judges which minima off the path are so reached. But where such a minimum seemed deep enough to raise the barrier, and its way in lay within about 30 kJ/mol of that top, ωB97M-V at 25 °C settles it for all methods. Every method's barrier is along the path that is lowest by ωB97M-V, which needn't be its own lowest. Rates are Eyring's, with no tunnelling or recrossing. The continuum is that of pure water at 25 °C at every temperature, which is a rough stand-in for a hot or concentrated bath, and its own entropy is counted in the energy. Bringing molecules together costs a gas's entropy here, so a barrier from the separate reactants probably grows too fast with temperature, by roughly 15 kJ/mol in 100 K, and these rates give no reliable activation energy."}, "known_errors": "These calculations missed their check against measurements, in every method. On 31 measured rates of molecules in water, ωB97M-V's barriers are 13 kJ/mol (17%) off on average, which is over a hundredfold in rate. It orders 49 of 53 clearly different pairs of molecules' rates rightly, but its differences are about as far off as the measured ones are large. Against 19 etch rates of Si, Ge and their compounds, each taken as one site's barrier, it's 27 kJ/mol (30%) off, and orders only 16 of 21 clear pairs rightly, so it doesn't predict selectivities. Its 22 activation energies are 30 kJ/mol (51%) too low on average. No molecule tested an oxidation, fluoride's attack on Si, or any bond of Si or Ge but Si–O, and nothing tested HfO₂, ZrO₂, a low-k film or any III–V compound but AlN. For Si–Si and Si–H bonds, ωB97M-V's barriers are 4 kJ/mol (5%) off on average against five etch rates of silicon, in baths with no oxidant. In our oxidations by peroxides, ωB97M-V is on average 14 kJ/mol (about 12% of the barrier) above CCSD(T) at 100 highest saddles whose O–O is over 1.7 Å, by up to 49, but on average level with it at 292 shorter ones. So a barrier with a long O–O is probably too high, and its choice between two mechanisms with unlike O–O lengths is unreliable. The products' complex is the lowest oxidised form that was found, which may lie further steps beyond the last saddle. In our own tests, three new searches in place of the one, with an earlier and less thorough way of following them up, moved 102 barriers by 4 kJ/mol (6%) on average, 13 of them by over 10, and by at most 26. Converging and vibrating the structures again in a triple-zeta basis on every atom moved 21 smaller cases' barriers by 1.2 kJ/mol (1.4%) on average, and by at most 4. The forces leave out the grid's response. Adding it, on a finer grid, moved 34 structures' free energies by 0.3 kJ/mol on average (0.4% of a typical barrier), and by at most 3.", "separate_reactants": {"about": "The zero of every level is the cluster alone at 1 mol/L, and the etchant together with its waters at 1 mol/L, each in the continuum. That leaves out the coming together of F⁻ and H₂O₂ from a dilute bath, whose free energy is −6 kJ/mol by ωB97M-V at 1 mol/L, from three waters round each. The etchant's waters are arranged as in a further search, for forms with fewer hydrogen bonds, whose softer vibrations lower the free energy. ", "cluster": {"centre": "Si3", "centre's_charge": 1.24, "centre's_neighbours": [{"atoms": "Si3–Si4", "group": "SiH₃, which leaves", "length_ang": 2.351, "bond_order": 0.93, "charge": 0.31}, {"atoms": "Si3–O2", "group": "O(Si)", "length_ang": 1.641, "bond_order": 0.73, "charge": -1.01, "hydrogen_bonds_accepted": 0, "angle_from_the_leaving_atom": 110}, {"atoms": "Si3–O5", "group": "O(Si)", "length_ang": 1.641, "bond_order": 0.73, "charge": -1.01, "hydrogen_bonds_accepted": 0, "angle_from_the_leaving_atom": 110}, {"atoms": "Si3–H10", "group": "H", "length_ang": 1.479, "bond_order": 0.88, "charge": -0.18, "angle_from_the_leaving_atom": 114}], "highest_filled_eV": -9.711, "lowest_empty_eV": 0.897}, "etchant_with_its_waters": {"molecules": "H₂O₂ + F⁻ + 3 H₂O", "highest_filled_eV": -10.671, "imaginary_modes_counted_as_real_per_cm": ["10i"]}}, "mechanism": "oxidation in several steps", "lowest_path_found": [{"point": "the reactants' complex", "molecules": "Si₄H₁₀O₂ + H₂O₂ + F⁻ + 3 H₂O", "free_energy_at_25_C_kJ_per_mol": {"ωB97M-V": 49.2, "PBE0-D3(BJ)": 45.8, "r²SCAN-D4": 42.9, "LC-ωPBE-D3(BJ)": 51.9, "ωB97M-V in C-PCM": 48.8}, "energy_without_thermal_terms_by_ωB97M-V_kJ_per_mol": -35.2, "centre": "Si3", "centre's_charge": 1.2, "centre's_neighbours": [{"atoms": "Si3–Si6", "group": "SiH₃, which leaves", "length_ang": 2.35, "bond_order": 0.93, "charge": 0.32}, {"atoms": "Si3–O2", "group": "O(Si)", "length_ang": 1.649, "bond_order": 0.72, "charge": -1.0, "hydrogen_bonds_accepted": 1, "angle_from_the_leaving_atom": 110}, {"atoms": "Si3–O4", "group": "O(Si)", "length_ang": 1.651, "bond_order": 0.72, "charge": -1.0, "hydrogen_bonds_accepted": 1, "angle_from_the_leaving_atom": 110}, {"atoms": "Si3–H16", "group": "H", "length_ang": 1.477, "bond_order": 0.89, "charge": -0.16, "angle_from_the_leaving_atom": 115}]}, {"point": "saddle 1", "what": "Between the two ends of its descents, Si3–O8 forms and H24 moves from O8 to F9.", "unstable_mode_per_cm": "99i", "that_mode_mostly_changes": ["F9–H24", "O8–H24", "Si3–O8"], "free_energy_at_25_C_kJ_per_mol": {"ωB97M-V": 61.3, "PBE0-D3(BJ)": 61.7, "r²SCAN-D4": 52.2, "LC-ωPBE-D3(BJ)": 68.0, "ωB97M-V in C-PCM": 50.5}, "energy_without_thermal_terms_by_ωB97M-V_kJ_per_mol": -21.8, "centre": "Si3", "centre's_charge": 1.18, "centre's_neighbours": [{"atoms": "Si3–Si6", "group": "SiH₃, which leaves", "length_ang": 2.355, "bond_order": 0.92, "charge": 0.33}, {"atoms": "Si3–O2", "group": "O(Si)", "length_ang": 1.691, "bond_order": 0.66, "charge": -1.0, "hydrogen_bonds_accepted": 1, "angle_from_the_leaving_atom": 116}, {"atoms": "Si3–O4", "group": "O(Si)", "length_ang": 1.732, "bond_order": 0.57, "charge": -1.04, "hydrogen_bonds_accepted": 0, "angle_from_the_leaving_atom": 94}, {"atoms": "Si3–O8", "group": "OH(O)", "length_ang": 2.016, "bond_order": 0.34, "charge": -0.43, "hydrogen_bonds_accepted": 0, "angle_from_the_leaving_atom": 86}, {"atoms": "Si3–H16", "group": "H", "length_ang": 1.486, "bond_order": 0.85, "charge": -0.2, "angle_from_the_leaving_atom": 127}], "other_changing_bonds": [{"atoms": "O8–H24", "length_ang": 1.17, "bond_order": 0.46}, {"atoms": "F9–H24", "length_ang": 1.179, "bond_order": 0.37}]}, {"point": "intermediate 1", "what": "an adduct", "molecules": "Si₄H₁₁O₄⁻ + HF + 3 H₂O", "free_energy_at_25_C_kJ_per_mol": {"ωB97M-V": 53.4, "PBE0-D3(BJ)": 53.5, "r²SCAN-D4": 42.5, "LC-ωPBE-D3(BJ)": 60.7, "ωB97M-V in C-PCM": 47.2}, "energy_without_thermal_terms_by_ωB97M-V_kJ_per_mol": -26.9, "centre": "Si3", "centre's_charge": 1.21, "centre's_neighbours": [{"atoms": "Si3–Si6", "group": "SiH₃, which leaves", "length_ang": 2.359, "bond_order": 0.89, "charge": 0.29}, {"atoms": "Si3–O2", "group": "O(Si)", "length_ang": 1.68, "bond_order": 0.68, "charge": -1.01, "hydrogen_bonds_accepted": 0, "angle_from_the_leaving_atom": 120}, {"atoms": "Si3–O4", "group": "O(Si)", "length_ang": 1.756, "bond_order": 0.53, "charge": -1.04, "hydrogen_bonds_accepted": 0, "angle_from_the_leaving_atom": 89}, {"atoms": "Si3–O8", "group": "O(O)", "length_ang": 1.935, "bond_order": 0.4, "charge": -0.46, "hydrogen_bonds_accepted": 1, "angle_from_the_leaving_atom": 86}, {"atoms": "Si3–H16", "group": "H", "length_ang": 1.485, "bond_order": 0.85, "charge": -0.21, "angle_from_the_leaving_atom": 125}]}, {"point": "saddle 2", "what": "Between the two ends of its descents, Si6–O8 forms, Si3–Si6 breaks and O7–O8 breaks.", "unstable_mode_per_cm": "469i", "that_mode_mostly_changes": ["O7–O8", "Si6–O8"], "free_energy_at_25_C_kJ_per_mol": {"ωB97M-V": 90.2, "PBE0-D3(BJ)": 79.3, "r²SCAN-D4": 43.6, "LC-ωPBE-D3(BJ)": 118.3, "ωB97M-V in C-PCM": 80.5}, "energy_without_thermal_terms_by_ωB97M-V_kJ_per_mol": 10.5, "centre": "Si3", "centre's_charge": 1.34, "centre's_neighbours": [{"atoms": "Si3–Si6", "group": "SiH₃, which leaves", "length_ang": 2.446, "bond_order": 0.66, "charge": 0.32}, {"atoms": "Si3–O2", "group": "O(Si)", "length_ang": 1.694, "bond_order": 0.63, "charge": -1.0, "hydrogen_bonds_accepted": 1, "angle_from_the_leaving_atom": 115}, {"atoms": "Si3–O4", "group": "O(Si)", "length_ang": 1.732, "bond_order": 0.55, "charge": -1.03, "hydrogen_bonds_accepted": 0, "angle_from_the_leaving_atom": 87}, {"atoms": "Si3–O8", "group": "O(O)", "length_ang": 1.732, "bond_order": 0.62, "charge": -0.58, "hydrogen_bonds_accepted": 0, "angle_from_the_leaving_atom": 72}, {"atoms": "Si3–H16", "group": "H", "length_ang": 1.49, "bond_order": 0.82, "charge": -0.23, "angle_from_the_leaving_atom": 135}], "other_changing_bonds": [{"atoms": "Si6–O8", "length_ang": 2.509, "bond_order": 0.19}, {"atoms": "O7–O8", "length_ang": 1.648, "bond_order": 0.75}]}, {"point": "the products' complex", "molecules": "Si₄H₁₀O₃ + F⁻ + 4 H₂O", "free_energy_at_25_C_kJ_per_mol": {"ωB97M-V": -498.5, "PBE0-D3(BJ)": -473.1, "r²SCAN-D4": -491.0, "LC-ωPBE-D3(BJ)": -482.9, "ωB97M-V in C-PCM": -501.0}, "energy_without_thermal_terms_by_ωB97M-V_kJ_per_mol": -587.0, "centre": "Si3", "centre's_charge": 1.67, "centre's_neighbours": [{"atoms": "Si3–Si6", "group": "SiH₃(O), which leaves", "length_ang": 3.12, "bond_order": 0, "charge": 1.02}, {"atoms": "Si3–O2", "group": "O(Si)", "length_ang": 1.624, "bond_order": 0.75, "charge": -1.01, "hydrogen_bonds_accepted": 0}, {"atoms": "Si3–O4", "group": "O(Si)", "length_ang": 1.633, "bond_order": 0.73, "charge": -1.0, "hydrogen_bonds_accepted": 1}, {"atoms": "Si3–O8", "group": "O(Si)", "length_ang": 1.634, "bond_order": 0.72, "charge": -1.01, "hydrogen_bonds_accepted": 1}, {"atoms": "Si3–H16", "group": "H", "length_ang": 1.463, "bond_order": 0.85, "charge": -0.19}]}], "barrier": {"at_25_C_kJ_per_mol": {"ωB97M-V": 90.2, "PBE0-D3(BJ)": 79.3, "r²SCAN-D4": 52.2, "LC-ωPBE-D3(BJ)": 118.3, "ωB97M-V in C-PCM": 80.5}, "range_over_the_methods_kJ_per_mol": 66.1, "that_range_as_percent_of_ωB97M-V's_barrier": 73, "by_ωB97M-V_it_runs": "from the separate reactants to saddle 2", "its_parts_by_ωB97M-V_kJ_per_mol": {"energy_in_a_vacuum": -55.2, "the_continuum": 65.7, "zero_point_energy": 7.4, "thermal_enthalpy": -8.4, "minus_T_times_entropy": 80.7}, "the_same_rise_by_the_structures'_B3LYP-D4_kJ_per_mol": 81.4}, "rates": [{"celsius": 25, "barrier_by_ωB97M-V_kJ_per_mol": 90.2, "log10_of_the_rate_per_second_with_1_mol_per_L_of_etchant_with_its_parts_together": {"ωB97M-V": -3.0, "PBE0-D3(BJ)": -1.1, "r²SCAN-D4": 3.6, "LC-ωPBE-D3(BJ)": -7.9, "ωB97M-V in C-PCM": -1.3}}, {"celsius": 80, "barrier_by_ωB97M-V_kJ_per_mol": 104.2, "log10_of_the_rate_per_second_with_1_mol_per_L_of_etchant_with_its_parts_together": {"ωB97M-V": -2.5, "PBE0-D3(BJ)": -0.9, "r²SCAN-D4": 3.0, "LC-ωPBE-D3(BJ)": -6.7, "ωB97M-V in C-PCM": -1.1}}], "other_minima": [{"point": "intermediate 2", "what": "an adduct", "molecules": "Si₄H₁₀O₂F⁻ + H₂O₂ + 3 H₂O", "free_energy_at_25_C_kJ_per_mol": {"ωB97M-V": 32.4, "PBE0-D3(BJ)": 39.1, "r²SCAN-D4": 31.9, "LC-ωPBE-D3(BJ)": 42.0, "ωB97M-V in C-PCM": 28.9}, "energy_without_thermal_terms_by_ωB97M-V_kJ_per_mol": -58.3, "centre": "Si3", "centre's_charge": 1.22, "centre's_neighbours": [{"atoms": "Si3–Si6", "group": "SiH₃, which leaves", "length_ang": 2.355, "bond_order": 0.91, "charge": 0.3}, {"atoms": "Si3–O2", "group": "O(Si)", "length_ang": 1.701, "bond_order": 0.64, "charge": -0.99, "hydrogen_bonds_accepted": 1, "angle_from_the_leaving_atom": 119}, {"atoms": "Si3–O4", "group": "O(Si)", "length_ang": 1.776, "bond_order": 0.54, "charge": -1.02, "hydrogen_bonds_accepted": 1, "angle_from_the_leaving_atom": 97}, {"atoms": "Si3–F9", "group": "F", "length_ang": 1.85, "bond_order": 0.37, "charge": -0.63, "hydrogen_bonds_accepted": 1, "angle_from_the_leaving_atom": 84}, {"atoms": "Si3–H16", "group": "H", "length_ang": 1.48, "bond_order": 0.86, "charge": -0.2, "angle_from_the_leaving_atom": 124}]}], "net_reaction": {"about": "That bond's reaction with the neutral reagent, between separate molecules in the continuum with no explicit water, each at 1 mol/L but for water, which is pure. The path's own products may differ from these, as by taking up water. Against eight measured equilibria, ωB97M-V's net reactions are 28 kJ/mol (109%) too favourable for the four in which HF replaces a borate's OH, and 6 (47%) off on average for the rest.", "smiles": "OO + [SiH3]O[SiH]([SiH3])O[SiH3] >> O + [SiH3]O[SiH](O[SiH3])O[SiH3]", "free_energy_at_25_C_kJ_per_mol": {"ωB97M-V": -552.4, "PBE0-D3(BJ)": -525.6, "r²SCAN-D4": -540.8, "LC-ωPBE-D3(BJ)": -540.3, "CCSD(T)": -562.0, "ωB97M-V in C-PCM": -553.8}, "energy_without_thermal_terms_by_ωB97M-V_kJ_per_mol": -570.7}, "other_saddles_or_held_points": {"about": "These are the structures' own B3LYP-D4 energies, with no thermal terms, above the reactants' complex. None is on the paths above.", "list": [{"between": ["the reactants' complex", "intermediate 2"], "is_a_saddle": false, "energy_kJ_per_mol": 19.3, "changing_bonds_ang": ["Si–F 3.27"]}]}, "starts_in_the_search": 8003, "series": ["SiH–SiH₃, with SiH₃ or OSiH₃ on the centre, in which what changes is the number of OSiH₃ groups on the centre", "SiH(OSiH₃)₂–SiH₃ with each etchant"], "structures_ang": {"the separate cluster": ["Si -0.130 -2.521 0.706", "O -0.187 -1.541 -0.617", "Si -0.222 -0.019 -1.230", "Si -2.047 1.151 -0.322", "O 1.175 0.759 -0.861", "Si 2.127 1.476 0.278", "H 1.213 -2.439 1.330", "H -1.158 -2.097 1.688", "H -0.397 -3.907 0.261", "H -0.267 -0.149 -2.703", "H -3.322 0.463 -0.657", "H -2.097 2.537 -0.858", "H -1.918 1.218 1.158", "H 3.106 2.340 -0.419", "H 1.288 2.294 1.187", "H 2.836 0.436 1.060"], "the reactants' complex": ["Si 1.325 -1.255 -1.670", "O -0.080 -0.388 -1.510", "Si -0.659 1.135 -1.259", "O -0.120 1.675 0.205", "Si 1.126 2.525 0.901", "Si 0.074 2.565 -2.974", "O 0.788 -0.464 3.468", "O 1.519 -0.744 2.253", "F -2.149 -2.057 1.446", "O -1.536 0.271 2.362", "O 0.228 -3.004 1.619", "O -2.416 -2.209 -1.146", "H 2.295 -0.836 -0.634", "H 0.984 -2.685 -1.510", "H 1.894 -1.012 -3.016", "H -2.127 1.008 -1.153", "H 2.419 1.878 0.586", "H 1.121 3.903 0.353", "H 0.889 2.552 2.358", "H -0.327 2.019 -4.297", "H 1.557 2.671 -2.923", "H -0.511 3.920 -2.805", "H -0.092 -0.138 3.116", "H 1.119 -1.613 1.962", "H -1.205 0.794 1.610", "H -1.812 -0.610 1.972", "H -0.717 -2.676 1.528", "H 0.441 -3.418 0.770", "H -1.683 -1.653 -1.456", "H -2.344 -2.155 -0.155"], "saddle 1": ["Si -1.269 0.398 1.673", "O -0.438 0.128 0.270", "Si -0.342 -1.257 -0.695", "O -1.915 -1.867 -0.304", "Si -3.448 -1.731 -0.850", "Si 0.798 -3.097 0.234", "O 2.516 -0.635 -0.327", "O 1.467 -0.614 -1.311", "F 1.828 1.275 -2.660", "O 1.339 3.662 0.770", "O -0.073 2.499 -1.236", "O 2.333 1.249 1.582", "H -0.994 -0.676 2.658", "H -2.731 0.473 1.431", "H -0.809 1.699 2.209", "H -0.593 -1.000 -2.137", "H -3.744 -2.779 -1.864", "H -3.686 -0.403 -1.479", "H -4.391 -1.896 0.284", "H 1.227 -2.817 1.634", "H -0.109 -4.278 0.309", "H 2.000 -3.529 -0.528", "H 2.308 0.110 0.305", "H 1.652 0.325 -1.983", "H 0.784 3.323 0.018", "H 0.704 4.020 1.409", "H -0.285 1.689 -0.725", "H 0.630 2.183 -1.853", "H 1.984 2.142 1.327", "H 3.255 1.406 1.837"], "intermediate 1": ["Si -1.305 0.463 1.759", "O -0.152 -0.126 0.744", "Si -0.243 -1.327 -0.428", "O -1.957 -1.618 -0.190", "Si -2.976 -2.823 0.204", "Si -0.705 -0.739 -2.666", "O 2.549 -1.339 0.203", "O 1.618 -1.015 -0.860", "F 2.377 1.013 -1.779", "O 1.529 3.127 1.398", "O 0.543 2.853 -1.140", "O 2.745 0.733 1.914", "H -1.897 -0.597 2.613", "H -2.391 1.155 1.022", "H -0.638 1.450 2.642", "H 0.196 -2.673 0.017", "H -3.550 -3.462 -1.011", "H -4.100 -2.284 1.015", "H -2.290 -3.881 0.996", "H 0.430 -0.399 -3.567", "H -1.441 -1.866 -3.308", "H -1.630 0.432 -2.672", "H 2.531 -0.536 0.798", "H 2.019 0.055 -1.347", "H 1.103 3.061 0.506", "H 0.793 3.213 2.022", "H -0.324 2.421 -1.156", "H 1.181 2.163 -1.438", "H 2.301 1.598 1.713", "H 3.686 0.949 1.996"], "saddle 2": ["Si 1.424 -1.658 1.343", "O 0.569 -0.664 0.331", "Si -0.958 0.022 0.586", "O -1.441 -1.074 1.837", "Si -2.050 -1.083 3.351", "Si -2.752 -0.958 -0.758", "O -0.088 2.217 -1.042", "O -1.106 0.931 -0.881", "F 3.870 0.646 -1.268", "O 0.699 1.494 -3.507", "O 2.311 2.322 0.412", "O 1.887 -0.440 -2.052", "H 0.849 -3.023 1.385", "H 1.484 -1.105 2.717", "H 2.797 -1.733 0.788", "H -0.846 1.210 1.478", "H -1.815 0.217 4.036", "H -1.398 -2.161 4.137", "H -3.515 -1.338 3.326", "H -2.557 -2.439 -0.701", "H -2.986 -0.629 -2.190", "H -4.033 -0.672 -0.046", "H -0.723 2.934 -0.879", "H 0.327 1.879 -2.671", "H 1.431 0.203 -2.659", "H -0.071 1.208 -4.021", "H 2.911 1.774 -0.128", "H 1.446 2.262 -0.050", "H 1.311 -0.506 -1.249", "H 3.019 0.161 -1.626"], "the products' complex": ["Si -0.911 -1.748 3.647", "O -0.335 -0.396 2.892", "Si 0.008 0.391 1.514", "O 1.515 0.002 1.020", "Si 2.630 -1.221 1.185", "Si -2.638 -0.090 -0.068", "O -0.416 3.138 -1.293", "O -1.030 -0.079 0.341", "F 1.140 0.259 -3.177", "O -1.215 1.311 -3.277", "O 2.049 1.772 -1.273", "O 0.451 -1.755 -1.661", "H -1.813 -1.321 4.740", "H 0.234 -2.508 4.199", "H -1.649 -2.586 2.673", "H -0.067 1.835 1.737", "H 3.474 -0.941 2.368", "H 3.457 -1.242 -0.039", "H 1.926 -2.511 1.368", "H -3.423 -0.617 1.074", "H -2.790 -0.971 -1.244", "H -3.082 1.286 -0.384", "H -0.815 2.571 -1.990", "H -0.304 0.893 -3.299", "H 2.009 1.209 -0.481", "H -1.335 1.704 -4.154", "H 1.742 1.178 -2.016", "H 0.483 2.751 -1.195", "H -0.033 -1.303 -0.950", "H 0.737 -1.011 -2.257"], "intermediate 2": ["Si 2.129 -0.352 -1.379", "O 0.837 0.217 -0.512", "Si -0.827 -0.115 -0.638", "O -1.284 1.411 0.146", "Si -1.009 2.977 -0.268", "Si -1.916 0.294 -2.686", "O 1.142 0.289 2.805", "O 1.626 1.283 1.882", "F -0.382 -1.727 -1.429", "O 0.332 -3.656 0.277", "O 1.953 -2.320 2.147", "O -1.420 1.041 2.831", "H 1.862 -0.274 -2.835", "H 2.495 -1.738 -1.013", "H 3.265 0.541 -1.045", "H -1.418 -0.906 0.465", "H -2.292 3.724 -0.300", "H -0.372 3.068 -1.608", "H -0.114 3.627 0.723", "H -2.945 -0.754 -2.942", "H -0.962 0.244 -3.831", "H -2.617 1.609 -2.761", "H 0.172 0.525 2.898", "H 1.329 0.932 1.003", "H 0.906 -4.275 -0.200", "H 0.071 -2.985 -0.396", "H 1.595 -1.421 2.296", "H 1.361 -2.740 1.485", "H -1.479 1.162 1.849", "H -2.036 0.321 3.036"]}, "run_times": ["search by a learned potential (OrbMol-v2) plus a model of solvation (30 atoms): 1,004 s on 32 vCPUs (AMD EPYC).", "convergence of saddles, with the descents to their ends, by B3LYP-D4 in C-PCM water, in PySCF, 3 runs (30 atoms): 547 to 1,324 s each on 16 vCPUs (AMD EPYC).", "relaxation of the lowest candidates by B3LYP-D4 in C-PCM water, in PySCF, 5 runs (30 atoms): 54 to 909 s each on 16 vCPUs (AMD EPYC, Intel Xeon).", "vibrations by B3LYP-D4 in C-PCM water, in PySCF, 6 runs (30 atoms): 730 to 1,283 s each on 32 vCPUs (AMD EPYC, Intel Xeon).", "search by a learned potential (OrbMol-v2) plus a model of solvation, 3 runs (14 to 17 atoms): 148 to 355 s each on 16 vCPUs (AMD EPYC).", "relaxation of the lowest candidates by B3LYP-D4 in C-PCM water, in PySCF, 4 runs (3 to 16 atoms): 17 to 212 s each on 4 vCPUs (AMD EPYC).", "vibrations by B3LYP-D4 in C-PCM water, in PySCF, 2 runs (16 to 17 atoms): 169 to 191 s each on 16 vCPUs (AMD EPYC).", "vibrations by B3LYP-D4 in C-PCM water, in PySCF, 3 runs (3 to 14 atoms): 7 to 247 s each on 4 vCPUs (AMD EPYC).", "search by a learned potential (OrbMol-v2) plus a model of solvation, 2 runs (3 to 4 atoms): 10 to 60 s each on 4 vCPUs (AMD EPYC).", "relaxation of the lowest candidates by B3LYP-D4 in C-PCM water, in PySCF (17 atoms): 175 s on 8 vCPUs (AMD EPYC).", "def2-TZVPD single points in PySCF, in four functionals in SMD water, and in ωB97M-V also in C-PCM and a vacuum, 6 runs (30 atoms): 546 to 757 s each on 8 vCPUs (AMD EPYC, Intel Xeon).", "def2-TZVPD single points in PySCF, in four functionals in SMD water, and in ωB97M-V also in C-PCM and a vacuum, 5 runs (3 to 17 atoms): 18 to 277 s each on 4 vCPUs (AMD EPYC)."]}